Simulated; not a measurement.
{"formula": "Ca2Al3", "space_group": "Fdd2", "property": "Bader charges", "method": {"name": "r²SCAN, with Bader's analysis of the density", "program": "our DFT code", "known_error": "In our tests on over 100 crystals, our DFT code's and VASP's mean charges of an element differed by 0.01 e in the median, and by about 0.3 e at most, in perchlorates, where our DFT code's match a calculation with all the electrons."}, "notes": ["Sites are numbered by element in the order of the structure's list, and are given only where an element's atoms differ by 0.05 e or more.", "A Bader charge is not an oxidation state: in a salt it's usually smaller, and in an alloy it also counts how the atoms share the space.", "Our own script averages the atoms' charges, and gives any maximum of the density on a bond between two like atoms of a non-metal or metalloid to those atoms.", "Electrons between the atoms, as in an electride, count as an atom's unless the density has a maximum there."], "values": {"mean_charges_e": {"Ca": 1.31, "Al": -0.87}, "charges_of_unlike_sites_e": {"Al1": -0.7, "Al2": -0.96}, "mean_basin_volumes_Å3": {"Ca": 15.7, "Al": 30.4}}, "structure": {"cell": {"a": 10.094, "b": 15.92, "c": 6.091}, "sites": [["Ca", "16b", 0.0798, 0.2005, 0], ["Al", "8a", 0, 0, 0.2295], ["Al", "16b", 0.0765, 0.1243, 0.5061]], "relaxed_in": "r²SCAN", "starting_structure": "a calculated one from the Alexandria database"}, "ground_state": {"method": "r²SCAN", "program": "our DFT code", "energy_above_hull_meV_per_atom": 55, "magnetic_order": "none"}, "run_times": {"this_property": ["Our DFT code, r²SCAN single point with Bader charges (10 atoms, 384 k-points): 33 s on 4 vCPUs (AMD EPYC)."]}}